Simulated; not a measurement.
{"formula": "ScTi2InN", "space_group": "P4/mmm", "property": "orbital make-up of the electronic states", "method": {"name": "r²SCAN, with Löwdin's projections of the states", "program": "our DFT code", "known_error": "In our tests on 61 crystals, our DFT code and VASP agreed within 0.05 eV on a centre and 1 point on a share nine times in ten, but another choice of orbitals often changes a share by 10 to 60% of itself, and typically moves a centre by 0.1 eV, or by 0.3 for an early metal's d and 0.7 for a metal's p."}, "notes": ["Our DFT code projects the states on free atoms' orbitals, made orthogonal by Löwdin's method, and our own script averages over energy, so counts and shares are approximate.", "A shell's centre is the mean energy of the middle 80% of its filled states, over all its element's atoms, and its marks are the means around their 10% and 90% points. Its count includes its share of the bonds, so a formally empty shell has one too.", "What a shell has below the lowest energy that is counted, as in the 2s bands of N, O and F, is left out, so its count can be short.", "Energies are from the Fermi level, and states are counted down to −12 eV, or −17 for In 5s. A shell may have gaps between its marks, so its centre is a mean and needn't be a level. Weight in a distant band can pull a mark far out, and the centre too.", "Densities of states are of both spins, and are converged to about 5%, except beside narrow peaks and in dips. Those at the Fermi level are averaged over about 0.1 eV, so beside a steep edge they take in its tail.", "The rest of the states lies in shells that aren't named, such as most elements' outer s, or in no orbital, as between the atoms. Most metals' empty p shells aren't projected on, so their neighbours' counts and shares take in part of that weight.", "The d shell of Sc is wide enough to take in part of the neighbours' states, so its weight in the filled states and at the Fermi level can be too high.", "These states are calculated without spin–orbit coupling, which would split In 5p.", "The remaining notes are on the crystal's structure and ground state.", "r²SCAN can give a metal moments that are too large, or that the real one lacks, and can choose the wrong order."], "values": {"filled_shells": {"Sc 3d": {"electrons_per_atom": 1.8, "centre_eV": -2.33, "lower_mark_eV": -5.8, "upper_mark_eV": -0.4}, "Ti 3d": {"electrons_per_atom": 2.8, "centre_eV": -1.95, "lower_mark_eV": -5.5, "upper_mark_eV": -0.3}, "In 5s": {"electrons_per_atom": 1.2, "centre_eV": -6.6, "lower_mark_eV": -7.6, "upper_mark_eV": -4.6}, "In 5p": {"electrons_per_atom": 2.7, "centre_eV": -2.44, "lower_mark_eV": -4.7, "upper_mark_eV": -1.5}, "N 2p": {"electrons_per_atom": 4.2, "centre_eV": -5.08, "lower_mark_eV": -6.3, "upper_mark_eV": -3.9}}, "states_at_the_fermi_level_per_eV_per_atom": 0.52, "mean_states_per_eV_per_atom_in_ranges_from_the_fermi_level": {"−1.5 to 0 eV": 0.5, "−0.3 to 0 eV": 0.44, "0 to 0.3 eV": 0.62, "0 to 1.5 eV": 0.9}, "shares_at_the_fermi_level_percent": {"Ti 3d": 71, "Sc 3d": 18, "In 5p": 3, "N 2p": 2, "the rest": 6}, "states_at_the_fermi_level_per_eV_per_atom_of_its_element": {"Sc 3d": 0.46, "Ti 3d": 0.92, "In 5s": 0.006, "In 5p": 0.068, "N 2p": 0.057}}, "structure": {"cell": {"a": 4.184, "c": 4.487}, "sites": [["Sc", "1a", 0, 0, 0], ["Ti", "2e", 0, 0.5, 0.5], ["In", "1c", 0.5, 0.5, 0], ["N", "1b", 0, 0, 0.5]], "relaxed_in": "r²SCAN", "starting_structure": "a calculated one from the Alexandria database"}, "ground_state": {"method": "r²SCAN", "program": "our DFT code", "energy_above_hull_meV_per_atom": 43, "magnetic_order": "antiferromagnetic"}, "notes_on_the_results": {"notes": ["Within 1.5 eV of the Fermi level the density of states, per eV and atom and averaged over about 0.1 eV, is highest (1.54) at +0.80 eV. Within 1.5 eV of the Fermi level it is lowest (0.22) at −1.25 eV."]}, "run_times": {"this_property": ["Our DFT code, r²SCAN single point with density of states (20 atoms, 200 k-points, 960-point k-mesh for the density of states, spin-polarised): 52 s on 16 vCPUs (AMD EPYC)."]}}